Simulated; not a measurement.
{"formula": "IrSi3", "space_group": "P6_3mc", "property": "relaxed structure and ground state", "method": {"name": "vdW-DF-cx", "program": "VASP 6.6.1", "in_general": "The crystal is relaxed with density functional theory in VASP, a plane-wave PAW code, using vdW-DF-cx, a nonlocal van der Waals functional, with spin. DFT starts from a learned potential's guess (PET-MAD or PET-OMat) where that lies near the starting structure, and from the starting structure too where the guess goes far. A few collinear magnetic orders are tried wherever a moment survives, and the relaxation keeps the starting symmetry unless such an order lowers it. All this is at 0 K, for perfectly ordered crystals, without zero-point energy, spin–orbit coupling or a Hubbard U. VASP gives the energies, forces and stresses, and our own optimiser moves the atoms and the cell, with the stress corrected for the finite cutoff."}, "values": {"volume_Å3_per_atom": 15.46, "density_g_per_cm3": 7.42, "formation_energy_eV_per_atom": 0.09, "band_gap_eV": 0.0, "magnetic_order": "none"}, "structure": {"cell": {"a": 4.766, "c": 6.288}, "sites": [["Ir", "2b", "1/3", "2/3", 0], ["Si", "6c", 0.1672, 0.8328, 0.3324]], "relaxed_in": "vdW-DF-cx", "starting_structure": "a calculated one from the Materials Project", "before_relaxation": {"space_group": "P6_3mc", "cell": {"a": 4.778, "c": 6.423}, "sites": [["Ir", "2b", "1/3", "2/3", 0], ["Si", "6c", 0.1673, 0.8327, 0.3268]]}}, "notes_on_the_results": {"notes": ["Relaxed IrSi₃: space group P6_3mc, 8 atoms in the primitive cell, 15.46 Å³ per atom, 7.42 g/cm³", "Neighbours: Ir has 9 Si (3 at 2.50 and 6 at 2.61 Å). Si has 4 Si (2 at 2.38 and 2 at 2.39 Å) and 3 Ir (1 at 2.50 and 2 at 2.61 Å).", "Formation energy: 0.090 eV per atom, from fcc Ir (space group Fm-3m) and Si (space group Fd-3m).", "Magnetism: no moments survive from a start with parallel spins.", "Band gap (vdW-DF-cx): none, so it is a metal. The density of states at the Fermi level, averaged over about 0.1 eV, is 0.79 per eV per atom."]}, "run_times": {"this_calculation": ["The learned potential PET-MAD, first guess at the structure, which DFT may not use (8 atoms): 11 s on 4 vCPUs (Intel Xeon).", "VASP, vdW-DF-cx single point, 2 runs (8 atoms): 20 s (48 k-points, spin-polarised, light settings) and 48 s (567 k-points) on 16 vCPUs (Intel Xeon).", "The learned potential PET-OMat, finite-difference Hessian to precondition DFT's relaxation, 2 runs (8 atoms): 8 to 11 s each on 4 vCPUs (Intel Xeon).", "VASP, vdW-DF-cx relaxation, 2 runs (8 atoms): 83 s (245 k-points, 4 steps) and 87 s (567 k-points, 3 steps) on 16 vCPUs.", "VASP, vdW-DF-cx single point with band energies (8 atoms, 448 k-points, bands at 104 k-points): 47 s on 16 vCPUs (AMD EPYC).", "Together these used 78 vCPU-minutes."]}}